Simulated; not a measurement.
{"formula": "Nd2Mn3Cu9P7", "space_group": "P-6", "property": "Bader charges", "method": {"name": "r²SCAN, with Bader's analysis of the density", "program": "our DFT code", "known_error": "In our tests on ten compounds of lanthanides with 4f in the core, our DFT code's charge on the lanthanide was 0.03 to 0.08 e higher than VASP's, and no other element's differed by more."}, "notes": ["Sites are numbered by element in the order of the structure's list, and are given only where an element's atoms differ by 0.05 e or more.", "A Bader charge is not an oxidation state: in a salt it's usually smaller, and in an alloy it also counts how the atoms share the space.", "Our own script averages the atoms' charges, and gives any maximum of the density on a bond between two like atoms of a non-metal or metalloid to those atoms.", "Electrons between the atoms, as in an electride, count as an atom's unless the density has a maximum there.", "The remaining notes are on the crystal's structure and ground state.", "Nd is calculated as trivalent, with its 4f electrons held in the core, so their moment and levels are left out. Its PAW file is pslibrary's, regenerated with an added f projector that was set by agreement with VASP.", "r²SCAN can give a metal moments that are too large, or that the real one lacks, and can choose the wrong order."], "caution": "The crystal's structure or ground state is in some doubt; see the notes after the results.", "values": {"mean_charges_e": {"Nd": 1.62, "Mn": 0.99, "Cu": 0.18, "P": -1.12}, "charges_of_unlike_sites_e": {"P1": -1.21, "P2": -1.09, "P3": -1.11}, "mean_basin_volumes_Å3": {"Nd": 18.1, "Mn": 11.2, "Cu": 11.8, "P": 18.3}}, "structure": {"cell": {"a": 9.569, "c": 3.844}, "sites": [["Nd", "1a", 0, 0, 0], ["Nd", "1d", "1/3", "2/3", 0.5], ["Mn", "3j", 0.4481, 0.2095, 0], ["Cu", "3j", 0.0934, 0.7171, 0], ["Cu", "3k", 0.0405, 0.2833, 0.5], ["Cu", "3k", 0.5049, 0.4522, 0.5], ["P", "1f", "2/3", "1/3", 0.5], ["P", "3j", 0.0776, 0.4519, 0], ["P", "3k", 0.2509, 0.2138, 0.5]], "relaxed_in": "r²SCAN", "starting_structure": "a measured one from the Crystallography Open Database"}, "ground_state": {"method": "r²SCAN", "program": "our DFT code", "energy_above_hull_meV_per_atom": 0, "magnetic_order_without_4f_moments": "ferrimagnetic", "kind_of_order_is_decided_in_this_method": false}, "notes_on_the_results": {"notes": ["The remaining notes are on the crystal's structure and ground state.", "The magnetic order is undecided, since the lowest states are too close to rank with confidence.", "A non-collinear magnetic order, of which none was calculated, is likely to be lower.", "In its magnetic order, a distortion shifts atoms by up to 0.03 Å, which is averaged out in the structure that is given."]}, "run_times": {"this_property": ["Our DFT code, r²SCAN single point with Bader charges (21 atoms, 468 k-points, spin-polarised): 4.5 min on 16 vCPUs (AMD EPYC)."]}}